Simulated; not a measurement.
{"formula": "LiTbGe", "space_group": "P-62m", "property": "dilute substitutional solute", "of": {"solute": "In"}, "method": {"name": "r²SCAN supercell, relaxed in a fixed cell and corrected for its strain", "program": "our DFT code", "known_error": "In pure non-magnetic metals, plain r²SCAN missed 22 measured heats of solution by 0.13 eV on average and up to 0.5, 32 changes of volume by 0.6 Å³ and up to 3.8, with transition metals' the worst, and 18 bindings with a vacancy by 0.07 eV and up to 0.2, and all three heats at saturation were 0.3 to 0.7 eV too high; no compound was checked."}, "notes": ["One atom of In took the place of one of Ge or Li or Tb in a supercell of 54 atoms that repeats every 11.1 Å, and the atoms were relaxed in the fixed cell. Each of four unlike sites was calculated.", "No site between the atoms was calculated. Each cell was relaxed again after the In had been pushed 0.3 Å off its place, so that no symmetry could hold it. That gained no more than 0.02 eV. A lower form may still have been missed. Zero-point motion and the entropy of vibrations are left out. The 4f electrons of Tb are held in the core, so their moments are left out, and their number can't change.", "An element's sites are numbered in the order in which the structure lists them.", "The remaining notes are on the crystal's structure and ground state.", "Tb is calculated as trivalent, with its 4f electrons held in the core, so their moment and levels are left out. Its PAW file is pslibrary's, regenerated with an added f projector that was set by agreement with VASP."], "caution": "Some of these results are doubtful; see the notes after them.", "structure": {"cell": {"a": 7.089, "c": 4.245}, "sites": [["Li", "3f", 0.2328, 0, 0], ["Tb", "3g", 0.5782, 0, 0.5], ["Ge", "1b", 0, 0, 0.5], ["Ge", "2c", "1/3", "2/3", 0]], "relaxed_in": "r²SCAN", "starting_structure": "a calculated one from the Materials Project"}, "values": {"replaces": "Ge", "site": ["Ge", "1b", 0, 0, 0.5], "heat_of_solution_from_its_element_eV": -1.31, "chemical_potential_of_the_replaced_atom_for_that_heat_from_its_element_eV": -2.46, "heat_of_solution_at_saturation_eV": null, "change_of_volume_Å3_per_solute_atom": 9.2}, "ground_state": {"method": "r²SCAN", "program": "our DFT code", "energy_above_hull_meV_per_atom": 0, "magnetic_order_without_4f_moments": "none"}, "notes_on_the_results": {"notes": ["With the In on Li, a check fails. It seems to shift the Fermi level of so small a supercell, which can make its energy far too high. So any figure below for the heat at saturation is only as calculated, and doesn't count as a value.", "Its heat of solution on Ge1 is −1.31 eV, counted from tetragonal In (space group I4/mmm), so dissolving it gives off heat. That is for the growth of the host that favours the solute most, with a chemical potential, counted from the element at 0 K, of −2.46 eV for Ge, in equilibrium with elemental Li and elemental Tb. The heat would be −0.71 eV on Ge2, −0.01 eV on Li and 0.58 eV on Tb, in the growth that favours each. So those differences needn't be site preferences. The In prefers the site of Ge1 to that of Li by 1.72 eV where the host is grown poorest in Ge, the site of Li to that of Tb by 0.59 eV where it is poorest in Li, and the site of Li to that of Tb by 0.58 eV where it is poorest in Tb. At saturation the heat on Ge1 is 0.08 eV, with chemical potentials, counted from the elements at 0 K, of −0.79 eV for In and −1.86 eV for Ge, in equilibrium with solid Tb₁₁In₆Ge₄ from the Materials Project, solid Li₂Tb₃In₄ from Alexandria and solid Li₂TbIn (structure by analogy). That heat depends on how stable solid Li₂Tb₃In₄ and solid Li₂TbIn really are, for which only a predicted structure was used. The higher the heat at saturation, the less dissolves.", "With the In on Ge1, relaxing moves the nearest atoms: 6 Li by 0.09 Å outwards; 3 Tb by 0.12 Å outwards. The In stays on the site, and as nearest neighbours has 6 Li at 2.77 Å and 3 Tb at 3.11 Å. By the cell's stress and the host's bulk modulus, each atom of In would swell the crystal by 9.2 Å³, or 45% of a mean atom's volume. For the fixed cell's strain, 0.01 eV has been taken off its energy there. This state has no moments, and no run started with one on the solute.", "On Ge2 the In would change the volume by +11.9 Å³, and has 3 Li at 2.85 Å and 6 Tb at 3.07 Å. On Tb it would change the volume by −5.6 Å³, and has 5 Ge at 2.86 to 3.05 Å and 6 Li at 3.22 to 3.32 Å.", "Only the neutral solute was calculated. The host's bands only touch or overlap slightly, so the real crystal may have a gap, and a charged solute may then cost less.", "The remaining notes are on the crystal's structure and ground state.", "The ground state's bands, in r²SCAN, touch or overlap only slightly, and that functional can close a real gap."]}, "run_times": {"this_property": ["Choice of a supercell: 2 s on 16 vCPUs (Intel Xeon).", "Our DFT code, r²SCAN single point, 7 runs: from 52 s (9 atoms, 1,050 k-points) to 3.2 min (54 atoms, 175 k-points) on 16 vCPUs (Intel Xeon), summing to 13 min.", "Our DFT code, r²SCAN relaxation in a fixed cell, 12 runs (54 atoms, 3×3×3 k-mesh): from 36 s (4 steps) to 2.7 min (7 steps) on 16 vCPUs, summing to 15 min.", "Together these used 7.5 vCPU-hours.", "Its runs, timed or not, include those on the perfect crystal, but not any shared ones behind its elements' energies and its competing phases."]}}